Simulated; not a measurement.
{"formula": "Rb2EuP4O12", "space_group": "I-4", "property": "magnetic ordering temperature, exchange couplings and magnons", "method": {"name": "r²SCAN+U (U = 5.4 eV on Eu) linear response, with a classical Monte Carlo", "program": "The DFT code and UppASD 6.0.2", "known_error": "In our tests its ordering temperature was within a fifth of the measured one for two antiferromagnetic insulators of Eu, but up to nearly twice it for two ferromagnetic ones and for MnF₂, and 14 to 41% too low for 9 of 12 insulators of 3d elements."}, "notes": ["These values belong to the calculated collinear order, which may well not be the real one, and another order would have others.", "The spins are turned slightly, with all the electrons free to relax, and the energy is mapped on E = −Σ J e·e over pairs of unit vectors, so a positive J favours parallel spins.", "The response is on a k-mesh of 64 points, with 202 empty bands and a smearing of 0.05 eV.", "The remaining notes are on the crystal's structure and ground state.", "r²SCAN can make the volume of a compound of divalent Eu 5% too small.", "r²SCAN puts europium's filled 4f states too high, so the real gap may be much wider than r²SCAN's.", "r²SCAN can choose the wrong magnetic order, or give one to a crystal that really has none."], "caution": "Some of these results are doubtful; see the notes after them.", "values": {"curie_temperature_K": null}, "structure": {"cell": {"a": 7.593, "c": 10.288}, "sites": [["Rb", "4e", 0, 0, 0.1729], ["Eu", "2c", 0, 0.5, 0.25], ["P", "8g", 0.158, 0.2135, 0.5306], ["O", "8g", 0.0488, 0.8096, 0.5662], ["O", "8g", 0.1237, 0.6861, 0.0462], ["O", "8g", 0.1853, 0.7474, 0.3442]], "relaxed_in": "r²SCAN", "starting_structure": "a guess, made by putting other elements into another crystal's structure, and relaxing or resizing it with learned potentials"}, "ground_state": {"method": "r²SCAN", "program": "dft", "energy_above_hull_meV_per_atom": 5, "magnetic_order": "ferromagnetic", "kind_of_order_is_decided_in_this_method": false}, "notes_on_the_results": {"notes": ["In this calculation it is an insulator. Its spins are Eu 6.99 μB, with what they induce around them.", "No coupling reaches 0.01 meV, so its spins are as good as free, and there are no values.", "In our tests this response put near neighbours' couplings up to about 4 meV too far in favour of the order that it started from. With couplings as weak as these, that can decide whether the order is stable, and raise its temperature and its magnons' energies and speeds.", "The remaining notes are on the crystal's structure and ground state.", "The magnetic order is undecided, since the lowest states are too close to rank with confidence. The spins lie 7.4 Å or more apart and hardly couple, so they would be paramagnetic at all but the lowest temperatures."]}, "run_times": {"this_property": ["r²SCAN+U single point (19 atoms, 4×4×4 k-mesh, spin-polarised, light settings): 29 s on 4 vCPUs (Intel Xeon).", "r²SCAN+U single point with exchange couplings (19 atoms, 4×4×4 k-mesh, spin-polarised): 4.9 min on 16 vCPUs (Intel Xeon).", "Together these used 81 vCPU-minutes."]}}